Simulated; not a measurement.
{"formula": "HfZrRh", "space_group": "P4/mmm", "property": "electric field gradients and quadrupole couplings", "method": {"name": "r²SCAN", "program": "dft", "known_error": "In our tests on 74 crystals, 83 quadrupole couplings of various elements lay typically 10% from the measured ones, and within 25% four times in five, though small ones can be far off."}, "notes": ["The gradients are for atoms at rest. Vzz is the tensor's principal value of largest size. A coupling is the size of eQVzz/h, for the isotope's tabulated quadrupole moment Q (Stone, IAEA, INDC(NDS)-0833, 2021). A site's number counts its element's sites in the structure's order.", "Spin–orbit coupling is left out, which can move the gradients at and beside Hf. In our tests it moved some heavy elements' by next to nothing, and Bi's in Bi₂Se₃ by over half."], "caution": "Some of these results are doubtful; see the notes after them.", "values": {"sites": {"Hf": {"Vzz_1e21_V_per_m2": 8.28, "asymmetry": 0.0, "Vzz_axis": "along c", "isotope": "177Hf", "quadrupole_coupling_size_MHz": 674, "highest_NQR_line_MHz": 145}, "Zr": {"Vzz_1e21_V_per_m2": 2.83, "asymmetry": 0.0, "isotope": "91Zr", "quadrupole_coupling_size_MHz": 12.0, "highest_NQR_line_MHz": 3.61}, "Rh1": {"Vzz_1e21_V_per_m2": -2.17, "asymmetry": 0.0}, "Rh2": {"Vzz_1e21_V_per_m2": -2.14, "asymmetry": 0.0}}}, "structure": {"cell": {"a": 3.275, "c": 10.584}, "sites": [["Hf", "2g", 0, 0, 0.3469], ["Zr", "2h", 0.5, 0.5, 0.1565], ["Rh", "1a", 0, 0, 0], ["Rh", "1d", 0.5, 0.5, 0.5]], "relaxed_in": "r²SCAN", "starting_structure": "a calculated one from the Open Quantum Materials Database"}, "ground_state": {"method": "r²SCAN", "program": "dft", "energy_above_hull_meV_per_atom": 15, "magnetic_order": "none"}, "notes_on_the_results": {"notes": ["At Zr, Rh1 and Rh2, a coarser mesh of k-points may change the gradient by up to a quarter, or by 0.04 × 10²¹ V/m² where it is small.", "The remaining notes are on the crystal's structure and ground state.", "Another structure of this formula, one built by analogy with a form of HfZrIr, in space group Pnma, lies 10 meV per atom below the crystal."]}, "run_times": {"this_property": ["r²SCAN single point with electric field gradients (6 atoms, 3,380 k-points): 25 s on 16 vCPUs (Intel Xeon).", "r²SCAN single point with electric field gradients (6 atoms, 1,568 k-points): 35 s on 4 vCPUs (Intel Xeon).", "Together these used 9.0 vCPU-minutes."]}}